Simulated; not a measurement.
{"formula": "HfTi2Pd4As4", "space_group": "Pm", "property": "Seebeck coefficient against doping and temperature", "of": {"carriers": "electrons"}, "method": {"name": "Boltzmann equation at a constant relaxation time, on HSE06's bands with spin–orbit coupling, as our own script fitted them to its levels and r²SCAN's", "program": "The DFT code and BoltzTraP2 26.3.1", "known_error": "In our tests on five undoped semimetals at 300 K, it had the wrong sign in two, and missed the measured coefficients by 8 to 79 μV/K, while it gave another, Fe₂VAl, a false gap of about 1 eV. In later tests with the DFT code on ScAs and WSi₂, whose bands overlap by over 1 eV, it had the right signs, and missed their small coefficients by up to 7 μV/K. Our only test on a doped crystal whose bands overlap by over 0.1 eV in r²SCAN was Cu₃SbSe₄, which is really a semiconductor, and there it missed measured coefficients by up to 370 μV/K."}, "notes": ["BoltzTraP2 interpolated the bands from 648 k-points that symmetry leaves distinct, and misses further points near the edges by about 2 meV.", "Each mass is that of one parabolic band with as many electrons and the same conductivity or Seebeck coefficient. Those are of the electrons alone, and count the undoped crystal's own among them.", "The values without an axis are for grains of all orientations side by side. In so low a symmetry the axes are the conductivity's principal ones, which are found anew at each doping and temperature.", "While one sign of carrier conducts, the coefficient depends on how the relaxation time changes with energy, and not on its length. The second set of values has scattering in proportion to the density of states, which in doped crystals missed measurements by more, nearly always falling short, and sometimes had the wrong sign. Among undoped semimetals it had the measured sign in CoSi, NbP, NbAs, TaAs and ScAs, but on r²SCAN's bands not in Fe₂VAl.", "Doping only moves the Fermi level in the static crystal's bands, which is crude at 10²¹ per cm³. Phonon drag and polarons are left out, and whether the crystal can be so doped or so heated isn't calculated."], "caution": "Some of these results are doubtful; see the notes after them.", "structure": {"cell": {"a": 6.401, "b": 3.852, "c": 7.615, "beta": 90.65}, "sites": [["Hf", "1a", 0, 0, 0], ["Ti", "1b", 0.0861, 0.5, 0.379], ["Ti", "1b", 0.5797, 0.5, 0.5044], ["Pd", "1a", 0.3962, 0, 0.2529], ["Pd", "1a", 0.9058, 0, 0.6301], ["Pd", "1b", 0.1802, 0.5, 0.7515], ["Pd", "1b", 0.6894, 0.5, 0.1229], ["As", "1a", 0.3154, 0, 0.5697], ["As", "1a", 0.8019, 0, 0.3202], ["As", "1b", 0.2844, 0.5, 0.0701], ["As", "1b", 0.7546, 0.5, 0.8038]], "relaxed_in": "r²SCAN", "starting_structure": "a calculated one from the Open Quantum Materials Database"}, "values": {"net_doping_per_cm3": [1e+18, 1e+19, 1e+20, 1e+21], "seebeck_coefficient_microvolt_per_K": {"300 K": [3, 3, 0, -28], "600 K": [3, 3, -2, -35], "900 K": [10, 10, 4, -30]}, "seebeck_coefficient_with_scattering_by_density_of_states_microvolt_per_K": {"300 K": [21, 21, 27, 4], "600 K": [21, 21, 26, 27], "900 K": [22, 23, 26, 38]}, "seebeck_coefficient_by_axis_microvolt_per_K": {"best conducting": {"300 K": [10, 10, 9, -31], "600 K": [18, 17, 13, -31], "900 K": [30, 30, 24, -21]}, "second": {"300 K": [0, -1, -9, -24], "600 K": [-6, -7, -17, -39], "900 K": [-3, -4, -11, -36]}, "third": {"300 K": [-12, -11, -8, -33], "600 K": [-19, -19, -18, -40], "900 K": [-23, -23, -23, -40]}}, "conductivity_over_relaxation_time_1e18_per_ohm_m_s": {"300 K": [19, 19, 19, 25], "600 K": [21, 21, 21, 25], "900 K": [23, 23, 23, 26]}, "conductivity_over_relaxation_time_by_axis_1e18_per_ohm_m_s": {"best conducting": {"300 K": [30, 29, 29, 33], "600 K": [31, 31, 30, 32], "900 K": [34, 34, 34, 34]}, "second": {"300 K": [19, 19, 19, 29], "600 K": [21, 21, 21, 31], "900 K": [23, 23, 23, 29]}, "third": {"300 K": [9.6, 9.6, 9.9, 13], "600 K": [10, 10, 10, 13], "900 K": [11, 11, 11, 14]}}, "undoped_seebeck_coefficient_microvolt_per_K": {"300 K": 3, "600 K": 4, "900 K": 10}, "undoped_seebeck_coefficient_with_scattering_by_density_of_states_microvolt_per_K": {"300 K": 21, "600 K": 21, "900 K": 22}, "undoped_seebeck_coefficient_by_axis_microvolt_per_K": {"best conducting": {"300 K": 10, "600 K": 18, "900 K": 30}, "second": {"300 K": 0, "600 K": -6, "900 K": -3}, "third": {"300 K": -12, "600 K": -19, "900 K": -23}}, "undoped_conductivity_over_relaxation_time_1e18_per_ohm_m_s": {"300 K": 19, "600 K": 21, "900 K": 23}, "undoped_conductivity_over_relaxation_time_by_axis_1e18_per_ohm_m_s": {"best conducting": {"300 K": 30, "600 K": 31, "900 K": 34}, "second": {"300 K": 19, "600 K": 21, "900 K": 23}, "third": {"300 K": 9.6, "600 K": 10, "900 K": 11}}, "undoped_carriers_of_each_sign_per_cm3": {"300 K": 1.8e+20, "600 K": 2.4e+20, "900 K": 3.4e+20}, "fermi_level_above_the_conduction_band_bottom_eV": {"300 K": [0.13, 0.14, 0.16, 0.3], "600 K": [0.13, 0.13, 0.15, 0.28], "900 K": [0.12, 0.12, 0.13, 0.26]}, "conductivity_mass_in_electron_masses": {"300 K": [0.55, 0.56, 0.63, 1.2], "600 K": [0.72, 0.73, 0.78, 1.3], "900 K": [0.98, 0.98, 1.0, 1.5]}, "seebeck_mass_in_electron_masses": {"300 K": [0.58, 0.59, 0.64, 1.3], "600 K": [0.76, 0.76, 0.79, 1.1], "900 K": [0.88, 0.88, 0.9, 0.99]}, "highest_power_factor_over_relaxation_time_1e10_W_per_m_K2_s": {"300 K": 2.0, "600 K": 3.2, "900 K": 2.3}, "doping_at_that_power_factor_per_cm3": {"300 K": 1e+21, "600 K": 1e+21, "900 K": 1e+21}, "seebeck_coefficient_at_that_power_factor_microvolt_per_K": {"300 K": -28, "600 K": -35, "900 K": -30}, "overlap_of_these_bands_eV": 0.31}, "ground_state": {"method": "r²SCAN", "program": "dft", "energy_above_hull_meV_per_atom": 19, "magnetic_order": "none"}, "notes_on_the_results": {"notes": ["The bands are r²SCAN's, corrected by a fit to HSE06's own levels at 54 k-points. Near the edges the fit misses a point that is left out of it by about 11 meV, on average.", "The bands have an overlap of 0.31 eV, against an overlap of 0.21 eV in r²SCAN with spin–orbit coupling. A narrow gap or an overlap can change much with the method, and these results with it. HSE06 was made self-consistent on a thin k-mesh, which can widen a narrow gap by about 0.05 eV.", "Within 0.3 eV of their bottom, the conduction bands have minima at the zone-boundary point k = (0, 0, 0.5) (one valley). Here k is in the reciprocal axes of the conventional cell. Valleys with a barrier of under 15 meV between them count as one.", "If the real crystal has a gap, even HSE06 may leave it too narrow or closed, since the structure was relaxed without one, which can move the bonds that set it.", "The undoped crystal's own electrons and holes change the coefficient by 10 μV/K or more up to 10²⁰ per cm³ at 300 K, up to 10²¹ at 600 K and up to 10²¹ at 900 K, and the second set's often at heavier doping and lower temperature too. Those values, of which some even have their sign reversed, hang on the overlap, and on giving electrons and holes the same relaxation time.", "The undoped values hang on the overlap, and the coefficient above all on the assumption that electrons and holes have the same relaxation time.", "The highest power factor is sought among the dopings of 10¹⁷ to 10²¹ per cm³ that give the coefficient the carriers' own sign, and leave the Fermi level within 0.5 eV of the overlap. At 300, 600 and 900 K it is still rising at one of those limits. At 300, 600 and 900 K its coefficient is under 100 μV/K in size, so the carriers' own conduction of heat would leave a poor thermoelectric."]}, "run_times": {"this_property": ["r²SCAN+SOC single point with band energies, 16 runs (11 atoms, 280 k-points): from 47 s (bands at 65 k-points) to 3.0 min (bands at 63 k-points) on 16 vCPUs, summing to 28 min.", "Gaussian-process model of a hybrid's correction to the bands, 4 runs: 4 to 6 s each on 4 vCPUs (AMD EPYC), summing to 20 s.", "HSE06+SOC single point with band energies, 6 runs (11 atoms, 30 k-points, light settings): from 62 s (bands at 6 k-points) to 3.1 min (bands at 9 k-points) on 32 vCPUs, summing to 13 min.", "BoltzTraP2, band interpolation and Boltzmann transport (11 atoms, 20 bands, 648 irreducible k-points): 56 s on 4 vCPUs (AMD EPYC).", "BoltzTraP2, band interpolation and search for valleys (11 atoms, 20 bands, 648 irreducible k-points): 35 s on 4 vCPUs (AMD EPYC).", "Together these used 15 vCPU-hours."]}}